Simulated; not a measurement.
{"formula": "KFe4(PO4)3", "space_group": "P2_1/c", "property": "band gap", "method": {"name": "HSE06, without phonons or spin–orbit coupling", "program": "dft", "known_error": "In our tests on 44 magnetic insulators of 3d metals, HSE06 missed the measured gap, mostly an edge of absorption, by 0.7 eV on average, and was usually too wide."}, "notes": ["The least direct gap is taken within one spin.", "Excitations within a partly filled d shell can absorb light far below this gap.", "Coordinates of k are in the reciprocal axes of the conventional cell.", "The remaining notes are on the crystal's structure and ground state.", "r²SCAN+U can choose the wrong magnetic order, or give one to a crystal that really has none.", "With a U, an order of the d orbitals can distort a crystal far more than it really does."], "caution": "The crystal's structure or ground state is in some doubt; see the notes after the results.", "values": {"band_gap_eV": 3.39, "gap_type": "between opposite spins", "valence_top_at": "zone-boundary point k = (0.5, 0, 0)", "conduction_bottom_at": "zone-boundary point k = (0.5, 0, 0)", "least_direct_gap_eV": 3.56, "least_direct_gap_at": "Γ", "sizes_of_the_largest_moments_within_atomic_spheres_μB": {"Fe": 3.44}}, "structure": {"cell": {"a": 6.25, "b": 9.828, "c": 17.742, "beta": 110.33}, "sites": [["K", "4e", 0.049, 0.2052, 0.0348], ["Fe", "4e", 0.0495, 0.2461, 0.2963], ["Fe", "4e", 0.3469, 0.5183, 0.36], ["Fe", "4e", 0.4108, 0.5381, 0.9059], ["Fe", "4e", 0.4459, 0.7485, 0.199], ["P", "4e", 0.1578, 0.0455, 0.6662], ["P", "4e", 0.2245, 0.0381, 0.215], ["P", "4e", 0.4695, 0.214, 0.9634], ["O", "4e", 0.0152, 0.5943, 0.3275], ["O", "4e", 0.0844, 0.5904, 0.8805], ["O", "4e", 0.1696, 0.6108, 0.182], ["O", "4e", 0.2258, 0.6176, 0.7226], ["O", "4e", 0.2307, 0.1593, 0.9089], ["O", "4e", 0.2419, 0.1191, 0.7511], ["O", "4e", 0.3067, 0.1008, 0.302], ["O", "4e", 0.3159, 0.0861, 0.6217], ["O", "4e", 0.371, 0.685, 0.5852], ["O", "4e", 0.3946, 0.0905, 0.1768], ["O", "4e", 0.4486, 0.6431, 0.4564], ["O", "4e", 0.4553, 0.1322, 0.4783]], "relaxed_in": "r²SCAN+U (U = 2.5 eV on Fe)", "starting_structure": "a calculated one from the Materials Project"}, "ground_state": {"method": "r²SCAN+U", "program": "dft", "energy_above_hull_meV_per_atom": 3, "band_gap_eV": 2.74, "magnetic_order": "ferrimagnetic", "kind_of_order_is_decided_in_this_method": false}, "notes_on_the_results": {"notes": ["The valence top is in the majority spin, and the conduction bottom in the other.", "The remaining notes are on the crystal's structure and ground state.", "The crystal's relaxation began in space group Pnnm with 80 atoms in the primitive cell, and didn't keep that symmetry.", "The magnetic order is undecided, since the lowest states are too close to rank with confidence."]}, "run_times": {"this_property": ["HSE06 single point with band energies (80 atoms, 6 k-points, bands at 1 k-point, spin-polarised): 3.8 min on 32 vCPUs (Intel Xeon)."]}}